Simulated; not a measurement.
{"formula": "Y2IrO6", "space_group": "P2_1/c", "property": "quasiparticle band gap", "method": {"name": "G₀W₀ from r²SCAN, without phonons or spin–orbit coupling", "program": "VASP 6.6.1", "known_error": "We have no test on such magnets, and in our tests on 16 magnetic insulators of 3d metals, G₀W₀ from r²SCAN missed the measured gap, mostly an optical one, by 0.35 eV on average and by 1.1 at worst, and was usually too narrow. Our tests of G₀W₀ on magnets broadened the response by 0.4 eV, and not by 0.1 as here, and didn't use VASP's spectral method."}, "notes": ["Spin–orbit coupling on Ir could move the gap by tenths of an eV or more, either way.", "VASP gives the quasiparticle levels, in the ground state's magnetic order, and our own scripts extrapolate them in k-points and basis and interpolate them between k-points.", "Coordinates of k are in the reciprocal axes of the conventional cell.", "The remaining notes are on the crystal's structure and ground state.", "The magnetic orders were compared without spin–orbit coupling, which is strong on Ir, and can change which is lowest.", "r²SCAN can choose the wrong magnetic order, or give one to a crystal that really has none."], "caution": "Some of these results are doubtful; see the notes after them.", "values": {"band_gap_eV": 1.43, "gap_type": "indirect, but nearly direct", "valence_top_at": "zone-boundary point k = (0.5, 0, −0.5)", "conduction_bottom_at": "zone-boundary point k = (0, 0, 0.5)", "least_direct_gap_eV": 1.45, "least_direct_gap_at": "zone-boundary point k = (0, 0, 0.5)", "numerical_error_eV": 0.06, "band_gap_with_spin_orbit_eV": null, "band_gap_in_r²SCAN_eV": 0.66, "quasiparticle_weight_at_valence_top": 0.67, "quasiparticle_weight_at_conduction_bottom": 0.67}, "structure": {"cell": {"a": 5.304, "b": 5.824, "c": 8.869, "beta": 121.13}, "sites": [["Y", "4e", 0.2963, 0.0884, 0.7573], ["Ir", "2a", 0, 0, 0], ["O", "4e", 0.0809, 0.0678, 0.2321], ["O", "4e", 0.2326, 0.7229, 0.0841], ["O", "4e", 0.3506, 0.1664, 0.0524]], "relaxed_in": "r²SCAN", "starting_structure": "a calculated one from the Alexandria database"}, "ground_state": {"method": "r²SCAN", "program": "our DFT code", "energy_above_hull_meV_per_atom": 38, "band_gap_eV": 0.66, "band_gap_with_spin_orbit_eV": 0.57, "magnetic_order": "antiferromagnetic"}, "notes_on_the_results": {"notes": ["Other k-points, in another valley or along a flat band, lie so near an edge in energy that whether the gap is direct is too close to tell.", "By their charge within the atoms' spheres, the states at the top are 48% O p and 34% Ir d, and those at the bottom 53% Ir d and 28% O p. In these runs r²SCAN's own gap is 0.66 eV. The electrons' permittivity ε∞, in the RPA on r²SCAN's orbitals, is 6.4 on the finest mesh. The quasiparticles' weights Z are 0.67 at the top and 0.67 at the bottom.", "Convergence: meshes of 2 and 8 k-points, with the screening and the empty bands cut off at 100 eV, put the two edge states 1.49 eV apart. Extrapolating the mesh changes that by +0.01 eV, and extrapolating the basis by −0.07 eV. These steps are numerical, and only their sum is G₀W₀'s gap. The basis's effect was found on a coarse mesh, with cutoffs of up to 350 eV, and carried to these states by a fit on their orbitals. The gap's numerical error is about ±0.06 eV, mostly from the basis.", "What spin–orbit coupling adds isn't given, since the runs for it didn't converge.", "The main G₀W₀ runs broaden the response by 0.1 eV, on 512 frequencies, and find the self-energy by VASP's spectral method, with their GW step on an unpatched build. Those for the basis's effect, of which only the differences are used, broaden it by 0.4 eV, on 128, without that method. The numerical error has no term for either broadening, which can leave the gap too wide where the starting gap is narrow.", "The numerical error leaves out that of the integral over frequency in the basis's runs, which is least accurate for empty d levels."]}, "run_times": {"this_property": ["VASP, G₀W₀@r²SCAN quasiparticle energies with their ground state, 3 runs (18 atoms, 608 bands, 100 eV screening cutoff, spin-polarised): from 3.7 min (2 k-points) to 42 min (2×2×2 k-mesh) on 16 vCPUs (AMD EPYC), summing to 59 min.", "VASP, G₀W₀@r²SCAN quasiparticle energies with their ground state, 2 runs (18 atoms, 2 k-points, spin-polarised): 30 min (2,304 bands, 260 eV screening cutoff) and 95 min (3,552 bands, 350 eV screening cutoff) on 32 vCPUs (AMD EPYC).", "VASP, r²SCAN+U band energies with and without spin–orbit coupling, including ground states in r²SCAN and r²SCAN+U (18 atoms, 2 k-points, spin-polarised): 16 min on 16 vCPUs (AMD EPYC).", "Together these used 86 vCPU-hours."]}}